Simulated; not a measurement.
{"formula": "Y2Ni5Zn5", "space_group": "Pmmm", "property": "optical response and colour of a metal", "method": {"name": "r²SCAN", "program": "dft", "known_error": "In our tests on 21 metals, its reflectance near 633 nm missed the measured one by 4 percentage points in the median, but by 19 to 28 in copper, TiN and AuAl₂, and in an earlier test by 38 in VN."}, "notes": ["The spectrum is that of independent particles, without local fields or spin–orbit coupling. The free electrons' damping isn't calculated, but taken as 0.1 eV. The transitions between bands are smeared by 0.1 eV, and their lifetimes, which would smooth peaks and dips, are left out.", "A reflectance is a flat surface's at normal incidence, and the colour is that of its mirror reflection in daylight. They and ε are means over polarisations. The film is free-standing and has that mean ε, and the sunlight is AM1.5G. The sphere is far smaller than the wavelength, and a value for a range is a mean over photon energy.", "The lowest plasmon is taken as the first energy at which ε₁ rises through zero with an ε₂ under 2, or under 5 if that zero is sharp. The strongest peak of energy loss can lie far higher. Over 8 eV ε₁ often grazes zero, so the plasmon can be many eV wide, and another zero could have counted. Its energy hasn't been tested against measurement."], "values": {"unscreened_plasma_energy_of_free_electrons_eV": 4.55, "least_unscreened_plasma_energy_over_polarisations_eV": 3.77, "polarisation_of_plasmon_and_onset": "along a", "lowest_plasmon_eV": 12.89, "interband_onset_eV": null, "reflectance_percent": {"450 nm": 57, "550 nm": 58, "633 nm": 60, "650 nm": 60}, "permittivity_at_633_nm": {"ε1": -6.5, "ε2": 17}, "interband_ε2": {"0.5 eV": 81, "0.75 eV": 45, "1 eV": 29, "1.25 eV": 20, "1.5 eV": 19, "2 eV": 16, "3 eV": 8.6, "5 eV": 5.3}, "plasmonic_quality_−ε1/ε2_at_633_nm": 0.39, "colour_CIELAB": {"L*": 81, "a*": 0, "b*": 2, "C*": 2}, "sunlight_absorbed_by_an_opaque_piece_percent": 35, "daylight_through_a_10_nm_film_percent": 28, "width_of_hyperbolic_range_eV": 0.0, "absorption_of_a_small_sphere_in_water_um2_per_um3": {"400 to 700 nm": 21, "700 to 1350 nm": 5.4}, "mean_interband_ε2_from_800_to_2500_nm": 34}, "structure": {"cell": {"a": 4.018, "b": 5.062, "c": 8.671}, "sites": [["Y", "1a", 0, 0, 0], ["Y", "1g", 0, 0.5, 0.5], ["Ni", "1d", 0.5, 0, 0.5], ["Ni", "2q", 0, 0, 0.3396], ["Ni", "2r", 0, 0.5, 0.1666], ["Zn", "1f", 0.5, 0.5, 0], ["Zn", "4v", 0.5, 0.2474, 0.2557]], "relaxed_in": "r²SCAN", "starting_structure": "a guess, made by putting other elements into another crystal's structure, and relaxing or resizing it with learned potentials"}, "ground_state": {"method": "r²SCAN", "program": "dft", "energy_above_hull_meV_per_atom": 1, "magnetic_order": "none"}, "notes_on_the_results": {"notes": ["The free electrons' plasma energy is 4.55 eV (5.5 along a, 3.8 along b and 4.2 along c). The plasmon is given for light polarised along a, where the crystal conducts best. That polarisation's ε₁ first rises through zero at 5.68 eV, but with an ε₂ of 3.5 that is too damped to count as a plasmon. With such a loss a zero counts only if its width is under a fifth of its energy, and this one's width is 4.42 eV. The lowest zero that is sharp, or has little loss, is the plasmon at 12.89 eV.", "For light polarised along a, the ε₂ of the transitions between bands is already over 1 at 0.3 eV, the lowest energy that is looked at, so no onset is given. A clear window, in which it stays under 1 just above the plasmon, is looked for only where the plasmon lies under 5 eV.", "At 633 nm, by axis, ε is −11 + 16i along a, −1.4 + 17i along b and −7.7 + 17i along c. Depending on the polarisation, it reflects 66% along a, 53% along b and 61% along c, a contrast of 13 points.", "The absorption of a small sphere of it in water has no strong, clear peak between 0.5 and 5 eV, but rises to 94 μm² per μm³ by 5 eV. The sphere's plasmon needs ε₁ near −3.5 and a small ε₂.", "From 5.69 eV to 7.29 eV, ε₁ is negative for one polarisation and positive for another, and that is the widest of several such stretches. But to count as hyperbolic it has to be larger in size than ε₂ in both, and no such range is 0.05 eV wide. Within that stretch it comes nearest at 6.44 eV, where ε is 0.60 + 4.0i along a, −1.0 + 4.6i along b and −0.53 + 4.5i along c."]}, "run_times": {"this_property": ["r²SCAN single point with independent-particle optics (12 atoms, 336 k-points, 168-point k-mesh for the optics, 178 bands, k·p interpolation between the k-points): 2.6 min on 4 vCPUs (AMD EPYC)."]}}